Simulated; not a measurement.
{"formula": "Zn4TeSe3", "space_group": "P-43m", "property": "band gap's change with temperature", "method": {"name": "the non-adiabatic theory of Allen, Heine and Cardona, with r²SCAN's electrons and harmonic phonons from displaced atoms in a supercell, and a learned potential's thermal expansion", "program": "VASP 6.6.1, with our DFT code for the Born charges, the electronic permittivity and the expansion's effect on the gap; UPET 0.3.1 for the learned potentials; phonopy 4.13.0 to test the phonons; and our own scripts for the force constants, the longest polar waves, Fröhlich's estimate and the expansion", "known_error": "In our tests on tetrahedral group IV, III–V and II–VI semiconductors, 12 slopes near 300 K were typically 12% off measurement, mostly too gentle, and 15 zero-point shifts 40% off (most against the values in Miglio et al., arXiv:2011.12765), mostly too large in size, but other crystals may err far more: in LiH the method missed nearly all of the gap's measured fall from 0 to 300 K."}, "notes": ["Each shift, and each change of the cell, is from the static crystal, whose atoms are at rest. A band edge's shift is positive upward in energy. The edges' wave vectors are the ground state's, and a real or warm crystal may order its valleys otherwise. Excitons, spin–orbit coupling and the phonons' anharmonicity are left out.", "The thermal expansion is by the quasi-harmonic approximation to first order, in the learned potential PET-OMAD, on a structure that the potential relaxed and DFT didn't. Its strains are put on the cell that is given, and DFT gives their effect on the gap.", "Such potentials' expansions are typically 10 to 20% off measurement, and sometimes far more.", "The phonons were calculated in one supercell, of 64 atoms and with one wave vector for its electrons, and interpolated to a mesh of 16×16×16, with a correction for longer polar waves.", "The interpolation has the atoms' dipoles but not their quadrupoles, which overstates the piezoelectric coupling to sound, and can steepen the gap's fall by a few hundredths of a meV/K.", "With Te, spin–orbit coupling can change an edge and its shift.", "The vibrations are calculated without rVV10, in the cell that was relaxed with it.", "Fröhlich's binding, αħω, is what the field of the polar phonons alone would give a carrier at its band edge, and is only for comparison. Its mass is the square of the mean of √m over directions and over the edge's bands, a polar phonon's energy from the edge.", "The gap at 300 K is the ground state's gap without spin–orbit coupling plus the shift, so it has that gap's error.", "The remaining notes are on the crystal's structure and ground state.", "The gap in r²SCAN+rVV10 is typically 20 to 30% too narrow, by our tests.", "With spin–orbit coupling a gap in r²SCAN+rVV10 is usually too narrow, so it needn't be nearer the real one than the gap without."], "structure": {"cell": {"a": 5.754}, "sites": [["Zn", "4e", 0.2591, 0.2591, 0.2591], ["Te", "1a", 0, 0, 0], ["Se", "3c", 0, 0.5, 0.5]], "relaxed_in": "r²SCAN+rVV10", "starting_structure": "an ordered model of a disordered alloy, made by putting other elements into a structure from the Materials Project or the Crystallography Open Database and relaxing it with the learned potential PET-OMat"}, "values": {"slope_at_300_K_meV_per_K": -0.38, "zero_point_shift_meV": -65, "shift_at_300_K_meV": -146, "change_from_0_to_300_K_meV": -81, "band_gap_at_300_K_in_r²SCAN+rVV10_eV": 1.43, "by_vibrations_at_a_fixed_lattice": {"slope_at_300_K_meV_per_K": -0.32, "zero_point_shift_meV": -54, "shift_at_300_K_meV": -125}, "by_thermal_expansion": {"slope_at_300_K_meV_per_K": -0.06, "zero_point_shift_meV": -11, "shift_at_300_K_meV": -22}, "valence_edge_at_a_fixed_lattice": {"at": "Γ", "slope_at_300_K_meV_per_K": 0.16, "zero_point_shift_meV": 30, "shift_at_300_K_meV": 64}, "conduction_edge_at_a_fixed_lattice": {"at": "Γ", "slope_at_300_K_meV_per_K": -0.16, "zero_point_shift_meV": -23, "shift_at_300_K_meV": -61}, "frohlich_coupling": {"hole": 0.74, "electron": 0.35}, "frohlich_binding_meV": {"hole": 22, "electron": 10}, "frohlich_mass_m_e": {"hole": 0.59, "electron": 0.13}, "mean_electronic_permittivity": 6.8, "mean_static_permittivity": 9.8, "mean_polar_phonon_meV": 29, "mean_phonon_meV": 18, "rms_displacement_along_one_axis_pm": {"Zn": {"0 K": 4.9, "300 K": 11.5}, "Se": {"0 K": 4.2, "300 K": 9.8}, "Te": {"0 K": 3.8, "300 K": 9.7}}, "volume_change_in_a_learned_potential_percent": {"0 K": 0.4, "300 K": 0.77}}, "ground_state": {"method": "r²SCAN+rVV10", "program": "our DFT code", "energy_above_hull_meV_per_atom": 20, "band_gap_eV": 1.57, "band_gap_with_spin_orbit_eV": 1.4, "magnetic_order": "none"}, "notes_on_the_results": {"notes": ["A second learned potential, PET-MAD, gives its own expansion, likewise of a structure that it relaxed, which moves the gap by −12 meV at 0 K and −28 meV at 300 K, with a slope of −0.083 meV/K.", "Halving that mesh moves the shifts at 0 and 300 K by 11 and 4 meV, and the slope by 0.03 meV/K.", "In VASP's runs for the vibrations, the gap between the wave vectors of the ground state's edges is 1.61 eV before any shift."]}, "run_times": {"this_property": ["Our DFT code, r²SCAN single point (8 atoms, 5×5×5 k-mesh): 6 s on 4 vCPUs (AMD EPYC).", "Our DFT code, r²SCAN DFPT permittivity and Born charges with their ground state (8 atoms, 5×5×5 k-mesh, 7×7×7 k-mesh for the density and further k-points of its own for the field's response): 69 s on 4 vCPUs (AMD EPYC).", "The learned potential PET-OMAD, relaxation, and quasi-harmonic phonons in supercells (8-atom unit cell): 28 s on 4 vCPUs (AMD EPYC).", "Our DFT code, r²SCAN+rVV10 single point, 7 runs (8 atoms, 256 k-points): 8 to 11 s each on 4 vCPUs (AMD EPYC), summing to 68 s.", "Our DFT code, r²SCAN+rVV10 single point with band energies, 7 runs (8 atoms, 54 k-points, bands at 26 k-points): 10 to 11 s each on 4 vCPUs (AMD EPYC), summing to 73 s.", "The learned potential PET-MAD, relaxation, and quasi-harmonic phonons in supercells (8-atom unit cell): 66 s on 4 vCPUs (Intel Xeon)."]}}